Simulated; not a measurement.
{"formula": "Sc3Ag2Ga4", "space_group": "C2/m", "property": "plasma frequency and Fermi velocity", "method": {"name": "r²SCAN", "program": "The DFT code and BoltzTraP2 26.3.1", "known_error": "In our tests on 28 metals, its plasma frequencies missed the measured ones by 13% in the median and were mostly too high, most of all in the magnets Fe and FeSn, at 1.7 and 2.6 times the measured."}, "notes": ["BoltzTraP2 interpolated the bands from 988 irreducible k-points. The sums over the Fermi surface are at 300 K, without spin–orbit coupling. The plasma frequency is Drude's, unscreened. All electrons are taken to have one mean free path λ, which isn't calculated. Correlations that make electrons heavier are left out."], "values": {"plasma_frequency_eV": 3.46, "rms_fermi_velocity_1e5_m_per_s": 3.95, "resistivity_times_mean_free_path_1e-16_ohm_m2": 17.6, "lowest_plasma_frequency_eV": 3.09, "highest_plasma_frequency_eV": 3.8, "resistivity_times_mean_free_path_along_best_axis_1e-16_ohm_m2": 14.4, "resistivity_times_mean_free_path_along_worst_axis_1e-16_ohm_m2": 22.3}, "structure": {"cell": {"a": 10.089, "b": 4.421, "c": 8.236, "beta": 116.79}, "sites": [["Sc", "2a", 0, 0, 0], ["Sc", "4i", 0.3344, 0, 0.3358], ["Ag", "4i", 0.3863, 0, 0.721], ["Ga", "4i", 0.0387, 0, 0.3737], ["Ga", "4i", 0.2541, 0, 0.9235]], "relaxed_in": "r²SCAN", "starting_structure": "a calculated one from the Alexandria database"}, "ground_state": {"method": "r²SCAN", "program": "dft", "energy_above_hull_meV_per_atom": 4, "magnetic_order": "none"}, "notes_on_the_results": {"notes": ["The plasma frequency is 3.80 eV at 13° from a, 3.45 at 13° from the normal to the ab plane and 3.09 along b, with a root mean square of 3.46. On their own k-mesh, these sums have 0.53 states per eV and atom at the Fermi level.", "The resistivity times λ is 14.4 × 10⁻¹⁶ Ω m² at 6° from the normal to the bc plane, 17.8 at 6° from c and 22.3 along b, with a harmonic mean of 17.6."]}, "run_times": {"this_property": ["r²SCAN single point with band energies, 5 runs (9 atoms, 288 k-points): from 12 s (bands at 134 k-points) to 25 s (bands at 988 k-points) on 16 vCPUs (AMD EPYC), summing to 80 s.", "BoltzTraP2, band interpolation and Boltzmann transport, 3 runs (9 atoms, 6 bands): from 4 s (134 irreducible k-points) to 5 s (988 irreducible k-points) on 4 vCPUs (Intel Xeon), summing to 13 s.", "Together these used 22 vCPU-minutes."]}}